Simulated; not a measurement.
{"formula": "K4Nb6O17", "space_group": "Pnma", "property": "the electronic and static permittivities, Born charges and optical vibrations at Γ", "method": {"name": "the dielectric response, starting from the crystal as relaxed in revPBE", "program": "our DFT code", "run_in": "revPBE", "as_run": ["Our DFT code calculated the response to a field and the vibrations at Γ by perturbation theory in revPBE, for the relaxed crystal."], "by_quantity": ["birefringence: revPBE, of the electrons alone, at long wavelengths; in size", "refractive index: revPBE, of the electrons alone, at long wavelengths"], "in_general": "Perturbation theory gives the electronic permittivity and, except in most magnets, the Born charges. Where it can't take the ground state's functional, another stands in. Harmonic vibrations give the ions' part. Against measurements, r²SCAN's electronic permittivity was typically 5% off (HSE06's 2%), at worst 31% high or 66% low, and the top frequency 3%. Across 120 crystals, r²SCAN's static permittivity was typically 4% off below 20, and 21% above. Our DFT code gives the electrons' response and force constants. A repeat uses VASP. Our own scripts take slopes where runs give only forces or Berry phases, impose symmetry and sum rules, find the modes, and apply Gonze and Lee's formulas."}, "notes": ["Our DFT code calculated the response to a field and the vibrations at Γ by perturbation theory in revPBE, for the relaxed crystal."], "caution": "Some of these results are doubtful; see the notes after them.", "structure": {"cell": {"a": 34.363, "b": 7.919, "c": 6.616}, "sites": [["K", "4c", 0.0169, 0.25, 0.2281], ["K", "4c", 0.081, 0.25, 0.6679], ["K", "4c", 0.2181, 0.25, 0.3268], ["K", "4c", 0.283, 0.25, 0.831], ["Nb", "4c", 0.4051, 0.25, 0.3479], ["Nb", "4c", 0.4492, 0.25, 0.8049], ["Nb", "8d", 0.1256, 0.0072, 0.2239], ["Nb", "8d", 0.1727, 0.0032, 0.7799], ["O", "4c", 0.12, 0.25, 0.201], ["O", "4c", 0.167, 0.25, 0.7591], ["O", "4c", 0.3439, 0.25, 0.2699], ["O", "4c", 0.3802, 0.25, 0.6858], ["O", "4c", 0.4291, 0.25, 0.0991], ["O", "4c", 0.4528, 0.25, 0.504], ["O", "4c", 0.4999, 0.25, 0.8607], ["O", "8d", 0.0693, 0.512, 0.2965], ["O", "8d", 0.1082, 0.5139, 0.8988], ["O", "8d", 0.1484, 0.0022, 0.4777], ["O", "8d", 0.1774, 0.0004, 0.074], ["O", "8d", 0.2222, 0.5223, 0.701]], "relaxed_in": "revPBE", "starting_structure": "a measured one from the Crystallography Open Database"}, "values": {"electronic_permittivity": 3.86, "static_permittivity": 35.4, "refractive_index": 1.964, "birefringence": 0.255, "lowest_optical_vibration_at_Γ_in_cm⁻¹": 13, "highest_vibration_at_Γ_without_the_longitudinal_shift_in_cm⁻¹": 875, "highest_vibration_at_Γ_with_the_longitudinal_shift_in_cm⁻¹": 886}, "notes_on_the_results": {"notes": ["Electronic permittivity ε∞, with the ions held: 3.23 along a, 4.22 along b and 4.12 along c, with a mean of 3.86. Well below the gap and above the vibrations, the mean gives a refractive index of 1.964, and the birefringence is 0.255.", "Born charges in e, as means over directions, with their range over an element's sites: K +1.31 to +1.33, Nb +4.80 to +6.35, O −3.21 to −1.80.", "Static permittivity, with the ions free and the cell held: 10.7 along a, 68.7 along b and 26.7 along c, with a mean of 35.4. Of the 31.5 that the ions add to the mean, 7.74 comes from the vibration at 55 cm⁻¹ (kinetic energy 75% Nb and 16% K) and 5.56 from that at 135 cm⁻¹ (48% O and 43% Nb). The polar vibrations' mean frequency, weighted by what each adds and taken over inverse squares, is 84 cm⁻¹.", "Optical vibrations at Γ, without the longitudinal shift, run from 13 to 875 cm⁻¹, and number 321. The lowest one's kinetic energy is 58% Nb, 30% O and 13% K, and the highest one's 85% O and 15% Nb. With the field that a long polar wave brings, the highest frequency in any direction is 886 cm⁻¹, and that vibration's kinetic energy is 90% O.", "The lowest frequency is too near zero to tell whether the crystal would distort, since for such a vibration a real one under 20 cm⁻¹ can't be told from an imaginary one."], "on_the_method": {"caveats": ["The lowest frequency is too near zero to tell whether the crystal would distort, since for such a vibration a real one under 20 cm⁻¹ can't be told from an imaginary one."]}}, "run_times": {"this_calculation": ["Our DFT code, revPBE DFPT Γ-point phonons, permittivity and Born charges with their ground state (108 atoms, 12 k-points, further k-points of its own for the field's response): 52 min on 16 vCPUs (AMD EPYC)."]}}